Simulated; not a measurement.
{"formula": "CsGa3", "space_group": "I-4m2", "property": "orbital make-up of the electronic states", "method": {"name": "r²SCAN, with Löwdin's projections of the states", "program": "our DFT code", "known_error": "In our tests on 61 crystals, our DFT code and VASP agreed within 0.05 eV on a centre and 1 point on a share nine times in ten, but another choice of orbitals often changes a share by 10 to 60% of itself, and typically moves a centre by 0.1 eV, or by 0.3 for an early metal's d and 0.7 for a metal's p."}, "notes": ["Our DFT code projects the states on free atoms' orbitals, made orthogonal by Löwdin's method, and our own script averages over energy, so counts and shares are approximate.", "A shell's centre is the mean energy of the middle 80% of its filled states, over all its element's atoms, and its marks are the means around their 10% and 90% points. Its count includes its share of the bonds, so a formally empty shell has one too.", "Energies are from the valence-band top, and states are counted down to −17 eV. A shell may have gaps between its marks, so its centre is a mean and needn't be a level. Weight in a distant band can pull a mark far out, and the centre too.", "The shares of the highest filled and the lowest empty state are means over any states that are degenerate with them. Those within 0.3 eV can differ, since a flatter band nearby can outweigh that state.", "The rest of the states lies in shells that aren't named, such as most elements' outer s, or in no orbital, as between the atoms. Most metals' empty p shells aren't projected on, so their neighbours' counts and shares take in part of that weight.", "The empty d shell of Cs isn't projected on, so the other atoms' shares take in part of that weight.", "These states are calculated without spin–orbit coupling, which would split Cs 5p."], "caution": "The crystal's structure or ground state is in some doubt; see the notes after the results.", "structure": {"cell": {"a": 6.396, "c": 15.265}, "sites": [["Cs", "2a", 0, 0, 0], ["Cs", "4f", 0, 0.5, 0.1274], ["Ga", "2b", 0, 0, 0.5], ["Ga", "8i", 0.2091, 0, 0.2253], ["Ga", "8i", 0.3077, 0, 0.389]], "relaxed_in": "r²SCAN", "starting_structure": "a calculated one from the Materials Project"}, "values": {"filled_shells": {"Cs 5p": {"electrons_per_atom": 5.9, "centre_eV": -9.96, "lower_mark_eV": -10.7, "upper_mark_eV": -8.9}, "Ga 4s": {"electrons_per_atom": 1.1, "centre_eV": -6.06, "lower_mark_eV": -9.7, "upper_mark_eV": -2.7}, "Ga 4p": {"electrons_per_atom": 2.1, "centre_eV": -2.96, "lower_mark_eV": -8.5, "upper_mark_eV": -0.7}}, "shares_within_0.3_eV_of_the_valence_band_top_percent": {"Ga 4p": 86, "Ga 4s": 9, "the rest": 5}, "shares_within_0.3_eV_of_the_conduction_band_bottom_percent": {"Ga 4p": 67, "Ga 4s": 22, "the rest": 12}, "shares_of_the_highest_filled_state_percent": {"Ga 4p": 88, "Ga 4s": 8, "the rest": 4}, "shares_of_the_lowest_empty_state_percent": {"Ga 4p": 50, "Ga 4s": 42, "the rest": 9}}, "ground_state": {"method": "r²SCAN", "program": "our DFT code", "energy_above_hull_meV_per_atom": 0, "magnetic_order": "none"}, "notes_on_the_results": {"notes": ["The highest energy at which Cs 5p holds most of the states is −9.27 eV, and the next band begins 0.85 eV above that.", "The remaining notes are on the crystal's structure and ground state.", "In r²SCAN, a gap as narrow as this crystal's is often half the real one, or less."]}, "run_times": {"this_property": ["Our DFT code, r²SCAN single point with density of states (12 atoms, 5×5×5 k-mesh, 10×10×10 k-mesh for the density of states): 40 s on 16 vCPUs (AMD EPYC)."]}}